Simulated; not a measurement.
{"formula": "MgMoO4", "space_group": "P2/c", "property": "relaxed structure and ground state", "method": {"name": "PBE0", "program": "dft", "in_general": "The crystal is relaxed with density functional theory in a plane-wave PAW code, using PBE0, a hybrid functional with a quarter of exact exchange, with spin. DFT starts from a learned potential's guess (PET-MAD or PET-OMat) where that lies near the starting structure, and from the starting structure too where the guess goes far. A few collinear magnetic orders are tried wherever a moment survives, and the relaxation keeps the starting symmetry unless such an order lowers it. All this is at 0 K, for perfectly ordered crystals, without zero-point energy, spin–orbit coupling, a Hubbard U or long-range dispersion forces. Here r²SCAN relaxes each crystal first and searches its magnetic orders. PBE0 then relaxes it again on a coarser k-mesh, and its energy is corrected to the usual mesh by the change that r²SCAN shows between the two. In HSE06, where we tested it, that leaves an error of about 2 meV per atom in an insulator, and up to 20 in a metal. Where both functionals give a crystal no moments and a gap of over 0.15 eV, and r²SCAN shows that the coarser mesh displaces its structure, that is corrected in the same way.", "caveats": ["Here k is in the reciprocal axes of the conventional cell. PBE0 is meant for wide gaps. In our tests, those that it put under 5 eV were 0.5 eV too wide on average, though ZnO's and AgCl's were a little too narrow.", "This is the dense wolframite form. The usual form is in C2/m, and is calculated apart."]}, "values": {"volume_Å3_per_atom": 10.85, "density_g_per_cm3": 4.7, "formation_energy_eV_per_atom": -2.291, "band_gap_eV": 4.85, "least_direct_gap_eV": 4.85, "magnetic_order": "none"}, "structure": {"cell": {"a": 4.69, "b": 5.699, "c": 4.871, "beta": 90.14}, "sites": [["Mg", "2e", 0, 0.1801, 0.25], ["Mo", "2f", 0.5, 0.6888, 0.25], ["O", "4g", 0.2456, 0.1239, 0.599], ["O", "4g", 0.2854, 0.3934, 0.0576]], "relaxed_in": "PBE0", "starting_structure": "a calculated one from the Materials Cloud three-dimensional crystals database, as copied in the data set Massive Atomic Diversity", "before_relaxation": {"space_group": "P2/c", "cell": {"a": 4.697, "b": 5.69, "c": 4.884, "beta": 90.06}, "sites": [["Mg", "2e", 0, 0.1768, 0.25], ["Mo", "2f", 0.5, 0.6878, 0.25], ["O", "4g", 0.2428, 0.1214, 0.599], ["O", "4g", 0.2844, 0.3942, 0.0609]]}}, "notes_on_the_results": {"notes": ["Relaxed MgMoO₄: space group P2/c, 12 atoms in the primitive cell, 10.85 Å³ per atom, 4.70 g/cm³", "Neighbours: Mg has 6 O (2 at 2.04, 2 at 2.08 and 2 at 2.21 Å) [MgO₆ octahedron, angles 77 to 107°]. Mo has 6 O (2 at 1.76, 2 at 1.87 and 2 at 2.17 Å) [MoO₆ octahedron, uneven bonds, angles 73 to 105°]. O1 has 1 Mo at 1.76 Å and 2 Mg at 2.08 and 2.21 Å. O2 has 2 Mo at 1.87 and 2.17 Å and 1 Mg at 2.04 Å. The shortest Mg–Mg distance is 3.18 Å, Mo–Mo 3.25 Å and Mg–Mo 3.46 Å.", "Formation energy: −2.291 eV per atom, from hcp Mg (space group P6_3/mmc), bcc Mo (space group Im-3m) and O₂ molecules.", "Magnetism: no moments.", "r²SCAN had relaxed the crystal to 10.88 Å³ per atom.", "Band gap (PBE0): 4.85 eV, direct, at the zone-boundary point k = (0, 0.5, 0). On this structure r²SCAN's gap is 3.04 eV, from the zone-boundary point k = (0.5, 0, 0) to the zone-boundary point k = (0, 0.5, 0), and its least direct gap is 3.09 eV. Here k is in the reciprocal axes of the conventional cell. PBE0 is meant for wide gaps. In our tests, those that it put under 5 eV were 0.5 eV too wide on average, though ZnO's and AgCl's were a little too narrow."]}, "run_times": {"this_calculation": ["r²SCAN single point, 4 runs (12 atoms): from 8 s (48 k-points) to 15 s (300 k-points) on 4 vCPUs, summing to 52 s.", "r²SCAN relaxation (12 atoms, 72 k-points, 5 steps): 14 s on 4 vCPUs (AMD EPYC).", "PBE0 relaxation (12 atoms, 48 k-points, 6 steps): 38 s on 16 vCPUs (Intel Xeon).", "r²SCAN single point with band energies (12 atoms, 72 k-points, bands at 139 k-points): 8 s on 16 vCPUs (Intel Xeon).", "r²SCAN single point with band energies, 2 runs (12 atoms, 72 k-points): 7 s (bands at 20 k-points) and 7 s (bands at 17 k-points) on 4 vCPUs (Intel Xeon).", "PBE0 single point with band energies (12 atoms, 48 k-points, bands at 5 k-points): 11 s on 16 vCPUs (AMD EPYC).", "Together these used 21 vCPU-minutes."]}}